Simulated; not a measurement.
{"formula": "Ba3Au4Sn4", "space_group": "Immm", "property": "relaxed structure and formation energy", "method": {"name": "r²SCAN", "program": "dft", "known_error": "On alloys and other crystals with few anions or none in our tests, it missed measured formation enthalpies by 0.05 eV per atom and volumes by 1.5% on average. Its competing phases and elements may have used any of our builds. Put on one zero, their energies agreed within 0.13 meV per atom in nine of ten, but about one magnetic run in fifty ended in another state."}, "notes": ["A learned potential took the relaxation's first steps, and DFT finished it. No distortion of lower symmetry was looked for, except any that an order of spins or orbitals brings, so the crystal may be unstable against one.", "The values with spin–orbit coupling rest on a further run, with no atom moved. All the others leave it out.", "The hull is built from a list of measured and predicted phases of these elements, in the same method. Most of those were relaxed by a learned potential and then loosely by DFT, which in a few left the potential's cell as it was.", "In our tests the cohesive energies of 22 transition metals missed by 0.4 eV per atom on average, and a compound carries its elements' errors in proportion.", "The states at the Fermi level are averaged over about 0.1 eV.", "A label such as Ba1 counts that element's sites, in the structure's order.", "The formation energy is relative to bcc Ba, fcc Au and grey Sn.", "Our list of phases has no other structure of this formula, so none was compared.", "r²SCAN puts grey tin, the reference for Sn, about 0.1 eV per atom too far below white tin, the metal (against the real difference in Mehl et al., arXiv:2010.07168). So a metal's formation energy can be about 0.1 eV too high for each Sn atom, as our fit to measured intermetallics also finds, with a wide scatter. That changes its energy above the hull only where elemental Sn is a competing phase."], "structure": {"cell": {"a": 4.784, "b": 4.784, "c": 28.102}, "sites": [["Ba", "2a", 0, 0, 0], ["Ba", "4j", 0.5, 0, 0.3526], ["Au", "4i", 0, 0, 0.4497], ["Au", "4j", 0.5, 0, 0.1954], ["Sn", "4i", 0, 0, 0.2503], ["Sn", "4j", 0.5, 0, 0.0974]], "relaxed_in": "r²SCAN", "before_relaxation": {"source": "a calculated one from the Alexandria database", "space_group": "Immm", "cell": {"a": 4.754, "b": 4.81, "c": 28.762}, "sites": [["Ba", "2a", 0, 0, 0], ["Ba", "4j", 0.5, 0, 0.3526], ["Au", "4i", 0, 0, 0.4506], ["Au", "4j", 0.5, 0, 0.194], ["Sn", "4i", 0, 0, 0.2509], ["Sn", "4j", 0.5, 0, 0.0974]]}}, "values": {"formation_energy_eV_per_atom": -0.697, "energy_above_hull_meV_per_atom": 35, "cohesive_energy_eV_per_atom": 3.68, "band_gap_eV": 0.0, "states_at_fermi_level_per_eV_per_atom": 0.57, "unenhanced_sommerfeld_coefficient_mJ_per_K2_per_mol_of_atoms": 1.35, "density_g_per_cm3": 8.65, "volume_Å3_per_atom": 29.23, "magnetic_order": "none", "formation_energy_with_spin_orbit_eV_per_atom": -0.706, "band_gap_with_spin_orbit_eV": 0.0, "states_at_fermi_level_with_spin_orbit_per_eV_per_atom": 0.58, "dimensions_of_bonding": 3, "is_polar": false, "nearest_neighbours_Å": {"Au–Sn": 2.73, "Ba–Au": 3.63, "Ba–Sn": 3.64}, "neighbours": {"Ba1": "4 Sn at 3.64 Å and 8 Au at 3.67 Å", "Ba2": "6 Au (2 at 3.63 and 4 at 3.64 Å) and 8 Sn (4 at 3.66, 2 at 3.74 and 2 at 3.75 Å)", "Au1": "2 Sn at 2.73 Å, 1 Au at 2.83 Å and 6 Ba (2 at 3.63 and 4 at 3.67 Å)", "Au2": "5 Sn (1 at 2.75, 2 at 2.84 and 2 at 2.85 Å) and 4 Ba at 3.64 Å", "Sn1": "4 Au (2 at 2.84 and 2 at 2.85 Å), 4 Sn at 3.38 Å and 4 Ba (2 at 3.74 and 2 at 3.75 Å) [distorted cuboctahedron]", "Sn2": "3 Au (2 at 2.73 and 1 at 2.75 Å) and 6 Ba (2 at 3.64 and 4 at 3.66 Å)"}, "lowest_mixture_of_other_formulas": [{"formula": "BaAuSn", "space_group": "Imm2", "share_of_atoms": 0.545, "formation_energy_eV_per_atom": -0.807, "structure_is_from": "OQMD"}, {"formula": "BaAu2Sn2", "space_group": "P4/nmm", "share_of_atoms": 0.455, "formation_energy_eV_per_atom": -0.641}], "energy_above_that_mixture_meV_per_atom": 35}, "notes_on_the_results": {"notes": ["The relaxed crystal is itself among the listed phases, one from Alexandria.", "No lower state came from starting with parallel spins."]}, "run_times": {"relaxation_and_ground_state": ["The learned potential PET-MAD, first guess at the structure, which DFT may not use (11 atoms): 11 s on 4 vCPUs (Intel Xeon).", "r²SCAN single point, 5 runs (11 atoms): from 13 s (96 k-points, light settings) to 50 s (288 k-points) on 4 vCPUs (Intel Xeon), summing to 2.0 min.", "r²SCAN relaxation, 2 runs (11 atoms): 4 s (120 k-points, 5 steps) and 4 s (288 k-points, 6 steps) on one H100 GPU.", "r²SCAN single point with band energies (11 atoms, 128 k-points, bands at 156 k-points): 62 s on 4 vCPUs (AMD EPYC).", "r²SCAN single point with density of states (11 atoms, 72 k-points, 576-point k-mesh for the density of states): 31 s on 4 vCPUs (Intel Xeon 6975P-C).", "r²SCAN+SOC single point with density of states (11 atoms, 72 k-points, 576-point k-mesh for the density of states): 2.2 min on 4 vCPUs (Intel Xeon 6975P-C).", "Together these used 24 vCPU-minutes and 8 s of an H100."]}}